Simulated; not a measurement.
{"formula": "HfTi2Zn3", "space_group": "P-3m1", "property": "relaxed structure and formation energy", "method": {"name": "r²SCAN", "program": "dft", "known_error": "On alloys and other crystals with few anions or none in our tests, it missed measured formation enthalpies by 0.05 eV per atom and volumes by 1.5% on average. Its competing phases and elements may have used any of our builds. Put on one zero, their energies agreed within 0.13 meV per atom in nine of ten, but about one magnetic run in fifty ended in another state."}, "notes": ["A learned potential took the relaxation's first steps, and DFT finished it. No distortion of lower symmetry was looked for, except any that an order of spins or orbitals brings, so the crystal may be unstable against one.", "The values with spin–orbit coupling rest on a further run, with no atom moved. All the others leave it out.", "The hull is built from a list of measured and predicted phases of these elements, in the same method. Most of those were relaxed by a learned potential and then loosely by DFT, which in a few left the potential's cell as it was.", "In our tests the cohesive energies of 22 transition metals missed by 0.4 eV per atom on average, and a compound carries its elements' errors in proportion.", "The states at the Fermi level are averaged over about 0.1 eV.", "A label such as Zn1 counts that element's sites, in the structure's order.", "The formation energy is relative to hcp Hf, ω-Ti (lower in r²SCAN than its usual form) and hcp Zn.", "Our list of phases has no other structure of this formula, so none was compared."], "structure": {"cell": {"a": 4.492, "c": 5.517}, "sites": [["Hf", "1a", 0, 0, 0], ["Ti", "2d", "1/3", "2/3", 0.3381], ["Zn", "1b", 0, 0, 0.5], ["Zn", "2d", "1/3", "2/3", 0.827]], "relaxed_in": "r²SCAN", "before_relaxation": {"source": "a calculated one from the Alexandria database", "space_group": "P-3m1", "cell": {"a": 4.529, "c": 5.542}, "sites": [["Hf", "1a", 0, 0, 0], ["Ti", "2d", "1/3", "2/3", 0.3371], ["Zn", "1b", 0, 0, 0.5], ["Zn", "2d", "1/3", "2/3", 0.8268]]}}, "values": {"formation_energy_eV_per_atom": -0.22, "energy_above_hull_meV_per_atom": 37, "cohesive_energy_eV_per_atom": 3.58, "band_gap_eV": 0.0, "states_at_fermi_level_per_eV_per_atom": 0.24, "unenhanced_sommerfeld_coefficient_mJ_per_K2_per_mol_of_atoms": 0.56, "density_g_per_cm3": 8.1, "volume_Å3_per_atom": 16.07, "magnetic_order": "none", "formation_energy_with_spin_orbit_eV_per_atom": -0.22, "band_gap_with_spin_orbit_eV": 0.0, "states_at_fermi_level_with_spin_orbit_per_eV_per_atom": 0.24, "dimensions_of_bonding": 3, "is_polar": false, "nearest_neighbours_Å": {"Ti–Zn": 2.7, "Hf–Zn": 2.76}, "neighbours": {"Hf": "8 Zn at 2.76 Å and 6 Ti at 3.19 Å", "Ti": "8 Zn at 2.70 to 2.82 Å, 3 Ti at 3.15 Å and 3 Hf at 3.19 Å", "Zn1": "6 Ti at 2.74 Å, 2 Hf at 2.76 Å and 6 Zn at 3.16 Å", "Zn2": "5 Ti (1 at 2.70, 3 at 2.75 and 1 at 2.82 Å), 3 Hf at 2.76 Å and 6 Zn (3 at 3.16 and 3 at 3.22 Å)"}, "lowest_mixture_of_other_formulas": [{"formula": "TiZn", "space_group": "P4/mmm", "share_of_atoms": 0.667, "formation_energy_eV_per_atom": -0.263, "structure_is_by_analogy": true}, {"formula": "Hf6Zn7", "space_group": "R-3m", "share_of_atoms": 0.271, "formation_energy_eV_per_atom": -0.256, "structure_is_from": "OQMD"}, {"formula": "Hf2Zn", "space_group": "I4/mmm", "share_of_atoms": 0.062, "formation_energy_eV_per_atom": -0.202, "structure_is_from": "the Materials Project"}], "energy_above_that_mixture_meV_per_atom": 37}, "notes_on_the_results": {"notes": ["No lower state came from starting with parallel or opposed spins.", "It has no gap, as the valence and conduction bands overlap, by at least 0.36 eV.", "With spin–orbit coupling it has no gap, as the valence and conduction bands overlap by at least 0.30 eV. Without it there is none, as they overlap by at least 0.36 eV. The two overlaps come from different k-points, so a change in them needn't all be the coupling's."]}, "run_times": {"relaxation_and_ground_state": ["The learned potential PET-MAD, first guess at the structure, which DFT may not use (6 atoms): 16 s on 4 vCPUs (Intel Xeon).", "r²SCAN single point, 11 runs: from 8 s (6 atoms, 448 k-points, light settings) to 39 s (12 atoms, 243 k-points, spin-polarised, light settings) on 4 vCPUs (Intel Xeon), summing to 3.6 min.", "r²SCAN single point, 2 runs (12 atoms, spin-polarised, light settings): 28 s (224 k-points) and 29 s (256 k-points) on 16 vCPUs (Intel Xeon).", "r²SCAN relaxation (6 atoms, 525 k-points, 4 steps): 19 s on 4 vCPUs (Intel Xeon).", "r²SCAN single point with band energies, 3 runs (6 atoms, 525 k-points): from 13 s (bands at 33 k-points) to 34 s (bands at 231 k-points) on 4 vCPUs (Intel Xeon), summing to 62 s.", "r²SCAN single point with band energies (6 atoms, 525 k-points, bands at 910 k-points): 17 s on 16 vCPUs (Intel Xeon).", "r²SCAN single point with density of states (6 atoms, 243 k-points, 1,944-point k-mesh for the density of states): 22 s on 4 vCPUs (Intel Xeon).", "r²SCAN+SOC single point with density of states (6 atoms, 243 k-points, 1,944-point k-mesh for the density of states): 19 s on 16 vCPUs (Intel Xeon).", "r²SCAN+SOC single point with band energies (6 atoms, 243 k-points, bands at 10 k-points): 25 s on 4 vCPUs (Intel Xeon).", "Together these used 49 vCPU-minutes."]}}